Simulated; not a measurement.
{"formula": "MgPd2", "space_group": "Pnma", "property": "pair of antisites", "of": {"defect": "Mg and Pd on each other's sites", "charge": 0}, "method": {"name": "r²SCAN supercell, relaxed in a fixed cell", "program": "dft", "known_error": "It wasn't checked against measurement; in our tests larger cells changed it by up to 0.52 eV, and may change it by more where the two atoms aren't neighbours or leave their sites."}, "notes": ["Two nearby atoms of unlike elements, from among Mg and Pd, were exchanged in a supercell of 48 atoms that repeats every 9.8 Å, and all atoms were relaxed in the fixed cell.", "An element's sites are numbered in the order in which the structure lists them."], "structure": {"cell": {"a": 5.47, "b": 4.146, "c": 8.089}, "sites": [["Mg", "4c", 0.1664, 0.25, 0.0979], ["Pd", "4c", 0.0694, 0.25, 0.7643], ["Pd", "4c", 0.1571, 0.25, 0.4272]], "relaxed_in": "r²SCAN", "starting_structure": "a calculated one from the Materials Project"}, "values": {"energy_to_exchange_two_nearby_atoms_eV": 0.8}, "ground_state": {"method": "r²SCAN", "program": "dft", "energy_above_hull_meV_per_atom": 0, "magnetic_order": "none"}, "notes_on_the_results": {"notes": ["The cheapest pair is Mg–Pd1 (2.68 Å), whose exchange takes 0.80 eV.", "The mean distance to the atoms that were nearest to each site goes from 2.73 to 2.75 Å with Pd on Mg's site (9 Pd and 1 Mg, which end at 2.64 to 2.90 Å) and from 2.80 to 2.81 Å with Mg on Pd1's site (8 Pd and 4 Mg, which end at 2.63 to 3.01 Å).", "A learned potential (PET-OMat) gave DFT its first guesses, and found no other low minimum by pushing the atoms around this pair, leaving aside any in which it goes back. Also relaxed: Mg–Pd1 (2.75 Å), at the same energy; Mg–Pd1 (2.86 Å), 0.15 eV higher; Mg–Pd2 (2.69 Å), 0.35 eV higher; Mg–Pd2 (2.79 Å), 0.47 eV higher; Mg–Pd2 (2.66 Å), 0.49 eV higher. Part of that comparison is only on the relaxation's coarser k-points."]}, "run_times": {"this_property": ["The learned potential PET-OMat, relaxations of a supercell with an antisite pair (48 atoms, 6 defect positions): 27 s on 16 vCPUs (Intel Xeon).", "r²SCAN relaxation in a fixed cell, 7 runs (48 atoms, 3×3×3 k-mesh, 4 steps): 46 to 79 s each on 16 vCPUs, summing to 7.5 min.", "r²SCAN single point, 16 runs: from 17 s (12 atoms, 864 k-points) to 3.4 min (48 atoms, 6×6×6 k-mesh) on 16 vCPUs (AMD EPYC), summing to 27 min.", "r²SCAN single point (12 atoms, 108 k-points): 13 s on 4 vCPUs (Intel Xeon).", "Together these used 9.4 vCPU-hours.", "Its runs, timed or not, include those on the perfect crystal."]}}